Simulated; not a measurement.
{"material": "amorphous Sn₇₂Zn₂₈ oxide", "family": "amorphous oxide semiconductors", "design": {"base": "Sn", "second": "Zn", "second_percent": 28, "third": null, "third_percent": 0, "fourth": null, "fourth_percent": 0}, "nominal_atomic_percent": {"O": 63.24, "Sn": 26.47, "Zn": 10.29}, "method": "One cell of this glass, which learned potentials quenched from the melt and DFT then relaxed. One cell's values scatter about the glass's. Springs kept the hot anions from pairing. So fast a quench leaves more disorder than a real glass has, and the composition may really crystallise or unmix. VASP then calculated the cells in r²SCAN+rVV10 at one k-point, without spin. A cell counts as relaxed if no force is over 0.15 eV/Å. A learned potential proposes how the ions follow a strain or a field, and directions in which it slides are pinned. That can leave one cell's modulus a fifth too high. The moduli are Voigt's averages, an upper bound. Neighbours are counted within 1.32 times the cation's usual distance to its three nearest anions, and their means are over the cations. The mean bond length averages each kind of bond's median. The formation energy is from the elements' crystals and molecules, whose runs had their own cutoff and k-meshes, with no correction. The electrons' responses are plain r²SCAN's. ε∞ is from our DFT code, by perturbation theory on a 3×3×3 mesh, with the cells as VASP had relaxed them. The ions' part of κ is VASP's, with Born charges from a finite field at one k-point. The spectrum is VASP's, of independent electrons on a 3×3×3 mesh, with the empty bands raised by HSE06's shift. Tauc's line is fitted where α is 30,000 to 200,000 per cm, and no gap is given where it ends well below the cells' lowest transitions. The index is at 633 nm, from our DFT code's ε∞, with that spectrum's dispersion.", "check_against_measurements": {"summary": "Against measurements on dense films and bulk glasses of oxides and oxynitrides, this method's mean error, and its root-mean-square error in a change, were: density 1% low and 5% (45 cases); Young's modulus 18% low and 21% (29 cases); index 1% high and 3% (34 cases); dielectric constant κ 3% low and 37% (76 cases); Tauc gap 13% low and 23% (31 cases, and 1 with no value). Over amorphous materials of all sorts, they were 1% high and 2% for 50 bond lengths, and 1% high and 13% for 53 coordination numbers. No formation energy or thermal conductivity was compared. Those cases had ε∞ from VASP's finite field at one k-point, so the index and κ with our DFT code's ε∞ haven't been compared with measurements.", "properties": {"density": {"bar": "met", "least_change_taken_as_resolved": "12%"}, "Young's modulus": {"bar": "missed, with an error in a change of 21% (23% among films), against a bar of 11% and 64% for predicting no change", "least_change_taken_as_resolved": "26%"}, "refractive index": {"bar": "missed, with an error in a change of 4.1% among films, against a bar of 3.5% and 19% for predicting no change", "least_change_taken_as_resolved": "7%"}, "dielectric constant κ": {"bar": "missed, with an error in a change of 37% (45% among films), against a bar of 15% and 90% for predicting no change", "least_change_taken_as_resolved": "57%"}, "mean bond length": {"bar": "missed, with an error in a change of 2.7% among films, against a bar of 2% and 22% for predicting no change", "least_change_taken_as_resolved": "4%"}, "mean coordination number": {"bar": "missed, with an error in a change of 13% (15% among films), against a bar of 10% and 69% for predicting no change", "least_change_taken_as_resolved": "17%"}}}, "atoms_in_the_cell": {"O": 62, "Sn": 26, "Zn": 10}, "density_g_per_cm3": 6.469, "youngs_modulus_gpa": 116.391, "mean_coordination": 5.694, "mean_bond_length_angstrom": 2.068, "formation_energy_ev_per_atom": -1.706, "static_dielectric_constant": 16.123, "refractive_index": 2.153, "bulk_modulus_gpa": 101.052, "shear_modulus_gpa": 44.491, "electronic_dielectric_constant": 4.363, "hse06_gap_between_levels_at_gamma_ev": 2.001, "failures": [], "structure_from_the_learned_potential": {"cubic_cell_side_angstrom": 10.687, "positions_angstrom": {"O": [[3.451, 3.418, 2.008], [2.267, 3.186, 9.647], [6.044, 5.029, 1.61], [6.285, 1.588, 3.494], [8.607, 0.144, 8.11], [5.156, 3.52, 9.844], [4.374, 8.891, 10.392], [0.654, 2.924, 2.676], [7.111, 7.702, 0.748], [5.009, 9.701, 2.588], [10.349, 2.504, 8.382], [3.594, 5.194, 3.983], [7.916, 1.818, 0.998], [8.724, 8.069, 8.773], [8.962, 5.869, 5.452], [2.137, 0.838, 7.428], [7.478, 5.176, 10.088], [6.384, 4.111, 4.534], [7.698, 9.948, 5.331], [7.377, 1.92, 6.05], [1.421, 3.603, 6.995], [10.323, 8.593, 3.163], [4.653, 1.167, 1.362], [3.304, 7.668, 3.513], [0.34, 10.405, 8.781], [7.772, 9.74, 2.707], [10.063, 7.236, 0.408], [4.076, 6.489, 0.844], [10.474, 1.526, 0.106], [2.7, 0.824, 10.477], [4.656, 6.525, 6.021], [9.682, 4.249, 0.515], [6.104, 7.058, 8.998], [4.981, 1.462, 7.167], [5.124, 9.302, 5.419], [4.041, 3.786, 7.209], [9.297, 1.364, 3.523], [2.175, 8.838, 5.475], [1.066, 8.108, 8.39], [1.606, 5.888, 9.687], [7.752, 2.582, 8.597], [6.777, 4.881, 7.296], [9.654, 3.2, 5.591], [3.477, 8.563, 7.905], [1.428, 5.959, 2.049], [10.059, 8.714, 6.18], [8.603, 3.815, 2.787], [3.923, 0.926, 4.765], [0.889, 5.651, 4.594], [1.828, 8.661, 0.335], [6.246, 6.974, 3.815], [1.766, 6.127, 6.916], [6.648, 10.647, 10.583], [3.981, 5.939, 8.932], [9.325, 9.777, 0.309], [6.373, 9.459, 8.002], [7.179, 7.385, 6.63], [2.228, 2.84, 4.609], [8.703, 6.579, 2.634], [10.559, 0.585, 5.845], [2.265, 10.022, 2.633], [9.651, 5.216, 8.124]], "Sn": [[8.831, 8.357, 1.657], [5.411, 5.542, 10.339], [1.934, 4.356, 3.142], [8.052, 5.192, 1.427], [4.73, 6.283, 2.701], [10.625, 4.898, 6.334], [7.943, 6.232, 8.352], [6.603, 0.487, 1.837], [8.3, 9.164, 7.069], [3.552, 9.685, 4.157], [2.743, 6.679, 5.284], [3.135, 2.178, 6.312], [5.179, 8.091, 7.119], [1.133, 1.474, 9.27], [2.792, 7.586, 9.519], [6.831, 5.783, 5.393], [9.711, 2.401, 1.701], [6.365, 8.833, 9.98], [3.447, 10.059, 1.02], [5.96, 3.067, 7.84], [2.502, 4.733, 8.266], [3.716, 2.556, 0.22], [1.024, 9.682, 6.956], [9.147, 1.72, 7.031], [10.529, 8.714, 9.823], [7.817, 2.728, 4.259]], "Zn": [[0.379, 2.038, 4.53], [9.176, 3.681, 9.402], [4.346, 2.165, 3.276], [5.982, 0.451, 5.816], [6.556, 8.892, 4.001], [0.45, 5.596, 0.448], [1.411, 7.988, 2.256], [9.959, 6.906, 4.153], [8.512, 0.739, 10.042], [9.491, 10.141, 4.339]]}}, "structure_relaxed_by_dft": {"cubic_cell_side_angstrom": 10.67, "positions_angstrom": {"O": [[3.448, 3.444, 1.989], [2.291, 3.172, 9.61], [6.032, 5.014, 1.6], [6.283, 1.586, 3.503], [8.603, 0.136, 8.093], [5.161, 3.506, 9.817], [4.366, 8.875, 10.366], [0.651, 2.924, 2.68], [7.082, 7.7, 0.764], [4.999, 9.669, 2.573], [10.345, 2.5, 8.379], [3.594, 5.187, 3.986], [7.899, 1.826, 1.0], [8.712, 8.057, 8.759], [8.932, 5.854, 5.456], [2.132, 0.826, 7.413], [7.484, 5.181, 10.071], [6.349, 4.098, 4.536], [7.675, 9.941, 5.319], [7.347, 1.94, 6.067], [1.417, 3.601, 6.972], [10.311, 8.59, 3.159], [4.65, 1.176, 1.37], [3.295, 7.664, 3.491], [0.345, 10.379, 8.773], [7.762, 9.73, 2.707], [10.027, 7.206, 0.406], [4.072, 6.486, 0.813], [10.475, 1.512, 0.124], [2.708, 0.817, 10.454], [4.654, 6.516, 6.014], [9.673, 4.237, 0.528], [6.1, 7.052, 8.977], [4.964, 1.433, 7.18], [5.102, 9.277, 5.41], [4.05, 3.777, 7.172], [9.28, 1.362, 3.52], [2.171, 8.821, 5.458], [1.049, 8.07, 8.373], [1.608, 5.859, 9.67], [7.752, 2.57, 8.605], [6.768, 4.868, 7.287], [9.634, 3.191, 5.583], [3.447, 8.553, 7.89], [1.452, 5.95, 2.042], [10.044, 8.682, 6.156], [8.575, 3.811, 2.788], [3.922, 0.924, 4.757], [0.877, 5.65, 4.582], [1.817, 8.644, 0.338], [6.223, 6.957, 3.798], [1.774, 6.121, 6.9], [6.626, 10.642, 10.568], [3.988, 5.926, 8.897], [9.3, 9.76, 0.309], [6.363, 9.458, 7.987], [7.166, 7.38, 6.612], [2.238, 2.84, 4.604], [8.679, 6.574, 2.651], [10.544, 0.576, 5.84], [2.252, 10.039, 2.626], [9.642, 5.208, 8.109]], "Sn": [[8.814, 8.344, 1.662], [5.414, 5.53, 10.305], [1.928, 4.35, 3.147], [8.043, 5.19, 1.428], [4.71, 6.268, 2.676], [10.606, 4.891, 6.321], [7.938, 6.225, 8.327], [6.594, 0.493, 1.839], [8.287, 9.144, 7.046], [3.543, 9.678, 4.14], [2.741, 6.677, 5.269], [3.136, 2.163, 6.303], [5.16, 8.089, 7.118], [1.137, 1.463, 9.264], [2.782, 7.559, 9.507], [6.789, 5.779, 5.387], [9.695, 2.396, 1.705], [6.358, 8.826, 9.962], [3.437, 10.037, 1.013], [5.967, 3.043, 7.81], [2.512, 4.722, 8.236], [3.723, 2.554, 0.22], [1.03, 9.654, 6.949], [9.14, 1.719, 7.028], [10.507, 8.691, 9.812], [7.803, 2.733, 4.269]], "Zn": [[0.388, 2.025, 4.524], [9.171, 3.685, 9.397], [4.347, 2.182, 3.274], [5.97, 0.437, 5.814], [6.529, 8.873, 3.983], [0.457, 5.573, 0.454], [1.401, 7.972, 2.26], [9.934, 6.919, 4.174], [8.487, 0.753, 10.017], [9.468, 10.132, 4.318]]}}, "run_times": ["r²SCAN response to a field in our DFT code, 4 runs (98 atoms): 26 to 29 s each on one H100."]}